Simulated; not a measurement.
{"material": "amorphous SiO₂/largely crystalline HfO₂ with an oxide layer of 75% Tc and 25% Be", "family": "dipole layers between amorphous silica and largely crystalline hafnia", "design": {"dopant": "Be", "codopant": "Tc", "share": 75}, "added_cations_1e14_per_cm2": {"Be": 1.81, "Tc": 5.44}, "method": "Learned potentials made this structure. NEP89 quenched the two films, and PET-MAD relaxed them, and then, with every mass set to 25 u, melted the middle of the stack at 5000 K, held it at 3200 K for 4.5 ps, cooled it to 1400 K in 9 ps and then to 100 K, and relaxed it. r²SCAN at 500 eV (PAW, Γ point, dipole correction) then relaxed it for up to 12 steps, towards 0.12 eV/Å. Atoms tagged 0 stayed where the potentials put them, and those tagged 2 moved as one body. The undoped stacks' and crystalline oxides' values were calculated beforehand in the DFT code, with the same PAW files. A threshold shift is the vacuum step of a blank, which is the same stack with a layer of HfO₂, less this stack's. In trials with Tc alone, no chain of bonds joined the silica to the hafnia in 8 of 11 cells. The shift of such a cell is that of two separate faces with the oxide between them, and not of a bonded gate stack.", "check_against_measurements": "This method missed its check: for six elements, differences between mean shifts were 0.32 V off, where 0.25 was allowed and predicting no change gives 0.44. That supports a large change's direction, and not its size. The other quantities are unchecked. No measured shift was compared for Be. No measured shift was compared for Tc.", "limits": "There is no silicon channel, gate metal or fixed charge, and the layer was put at the interface by hand. The potentials have no explicit long-range electrostatics. PET-MAD's energies favour large dipoles more than r²SCAN's do, so it probably exaggerates differences between layers. The slab's free faces can set its gap. The melt's height is fixed by an assumed volume for each oxide, which the added thickness mostly repeats.", "note": "This is one small glass. Its step scatters from glass to glass by 0.6 to 1.2 V, depending on the layer, so only the mean of many is a prediction. A state's shares are as the DFT code divides it among the atoms, and another division would give other shares.", "zero_of_the_shifts": "The blank only adds HfO₂ to HfO₂, which should shift nothing, yet its vacuum step lies 0.26 ± 0.05 V from that of the stack with no layer, for an unknown cause. So the zero of these shifts is unsure by about that much, and those from the blank were mostly more negative than the measured ones.", "r2SCAN": {"vacuum_step_hafnia_less_silica_eV": 0.847, "slab_gap_eV": 1.246, "highest_filled_state_shares": {"O": 0.95, "Si": 0.0, "Hf": 0.05, "Tc": 0.0, "Be": 0.0}, "lowest_empty_state_shares": {"O": 0.5, "Si": 0.01, "Hf": 0.0, "Tc": 0.49, "Be": 0.0}, "threshold_shift_V": -2.677, "largest_force_left_eV_per_angstrom": 1.094, "dopants": {"Be": {"effective_coordination_number": 3.29, "oxygen_bond_angstrom": 1.585, "share_of_its_oxygens_on_Si": 0.29, "share_of_its_oxygens_on_Hf": 0.29}, "Tc": {"effective_coordination_number": 3.92, "oxygen_bond_angstrom": 1.728, "share_of_its_oxygens_on_Si": 0.04, "share_of_its_oxygens_on_Hf": 0.33}}, "Si_O_Si_bridges": 47, "oxygens_on_one_Si": 2, "O_O_bonds": 0}, "structure_from_the_learned_potentials": {"cell_angstrom": [10.5, 10.5, 31.0], "elements": "O O Si O O Si O O O O Si Si O Si O O Si Si Si O Si O O O Si Si O O O O Si Si O O O O Si O O O O O Si O Si Si O Si O O O O Si O O O O O O O O Si O Si Si Si O O Si O O O O O Hf O O O O O O Hf Hf Hf Hf O Hf Hf O O O O O O O Hf O Hf O O O O O O Hf O Hf Hf O O Hf O Hf O O O O O Hf Hf Hf O O Hf O O O Hf O O O Hf Hf O O Hf O O O O Hf Hf O O O O O O O O O Tc O O O Tc O O O O O Be O Be O O Tc Tc Tc O O O O O Tc", "tags": "1001110011011110011100101001010001101000000101000011000101100111111101012112212121111221111122222121122112221122212211111111222211122122121122221111111111111111111111111111111", "positions_angstrom": [[10.036, 4.989, 10.972], [4.109, 6.675, 7.295], [1.584, 4.051, 7.818], [1.666, 8.247, 12.717], [7.332, 5.364, 10.835], [0.936, 4.192, 10.793], [2.352, 7.379, 5.541], [8.678, 5.124, 7.435], [3.663, 1.869, 10.174], [8.65, 3.434, 9.499], [1.629, 8.667, 6.262], [8.562, 4.292, 10.894], [4.274, 9.122, 12.492], [1.344, 9.389, 9.183], [6.882, 9.807, 12.117], [1.655, 8.47, 7.888], [7.398, 9.168, 8.351], [3.229, 8.04, 13.169], [8.296, 9.777, 11.338], [4.025, 3.622, 12.374], [3.836, 0.393, 6.12], [2.869, 3.189, 7.35], [1.6, 0.294, 19.745], [0.127, 3.354, 7.654], [3.531, 5.158, 12.026], [7.943, 5.652, 6.071], [7.91, 9.407, 5.251], [9.438, 8.882, 12.074], [6.96, 10.434, 7.431], [0.737, 8.388, 10.294], [5.672, 6.67, 7.714], [6.789, 10.482, 5.81], [5.194, 10.15, 5.57], [0.383, 0.279, 9.274], [3.657, 6.485, 12.968], [5.534, 3.272, 6.476], [0.561, 8.962, 11.801], [0.074, 8.82, 5.774], [6.182, 8.06, 8.41], [6.534, 6.389, 6.383], [7.602, 4.289, 5.198], [2.514, 9.981, 5.868], [3.943, 3.288, 6.12], [2.765, 9.933, 9.68], [9.007, 8.393, 5.977], [5.322, 10.177, 11.772], [3.984, 0.674, 7.725], [2.973, 6.073, 6.289], [8.116, 2.613, 7.101], [3.692, 1.853, 5.366], [0.598, 2.56, 10.945], [1.705, 4.357, 9.397], [9.042, 3.619, 7.949], [3.614, 4.779, 5.466], [7.008, 1.477, 5.165], [4.527, 5.594, 10.81], [8.846, 6.849, 5.424], [1.944, 4.907, 11.829], [8.332, 3.317, 12.126], [8.65, 8.45, 7.575], [5.913, 5.393, 8.682], [3.93, 0.48, 9.338], [9.022, 0.84, 11.198], [0.174, 1.028, 10.725], [4.636, 2.515, 11.34], [5.885, 4.926, 10.212], [8.073, 9.081, 14.993], [5.767, 3.31, 10.47], [7.038, 2.917, 5.935], [7.985, 9.446, 9.812], [1.665, 5.462, 7.04], [5.191, 10.266, 10.133], [0.481, 5.966, 25.828], [10.122, 0.658, 16.074], [2.63, 4.08, 21.716], [8.122, 7.708, 23.819], [5.401, 0.712, 24.014], [4.001, 6.033, 22.178], [8.166, 2.456, 25.774], [4.029, 9.494, 22.092], [0.476, 2.466, 25.833], [5.365, 9.43, 20.523], [2.663, 7.682, 21.608], [10.349, 6.116, 20.372], [5.334, 5.961, 20.516], [0.474, 9.469, 25.835], [6.874, 4.207, 25.401], [7.814, 7.721, 21.757], [6.409, 0.727, 20.206], [6.73, 2.507, 21.971], [3.087, 8.196, 14.805], [6.784, 5.945, 21.945], [8.122, 4.205, 23.816], [8.166, 9.453, 25.78], [5.401, 4.212, 24.011], [1.624, 7.718, 25.406], [0.151, 0.714, 24.017], [2.535, 0.779, 21.741], [2.872, 7.723, 23.819], [4.05, 4.227, 20.327], [3.843, 0.954, 20.157], [8.121, 0.704, 23.821], [5.401, 7.715, 24.013], [9.172, 2.414, 22.215], [5.373, 2.547, 20.491], [0.149, 7.717, 24.019], [4.286, 2.463, 24.3], [6.872, 7.708, 25.404], [5.496, 2.767, 18.297], [10.247, 9.461, 18.309], [1.622, 0.717, 25.409], [8.171, 5.952, 25.774], [9.537, 2.462, 24.303], [6.46, 7.756, 20.183], [5.725, 2.46, 25.828], [2.917, 9.468, 25.779], [1.164, 7.821, 19.727], [5.485, 5.729, 18.364], [8.069, 4.139, 21.665], [9.014, 0.431, 18.1], [10.474, 9.429, 20.493], [1.524, 2.438, 21.839], [3.993, 7.71, 20.187], [7.891, 0.799, 21.742], [2.872, 4.215, 23.815], [2.922, 5.967, 25.769], [2.919, 2.47, 25.777], [9.539, 5.961, 24.302], [6.606, 4.217, 20.161], [9.307, 6.005, 22.164], [0.85, 7.559, 16.763], [9.535, 9.464, 24.306], [6.87, 0.707, 25.406], [9.291, 9.503, 22.182], [5.728, 5.961, 25.825], [4.289, 5.964, 24.297], [6.766, 9.487, 22.011], [0.151, 4.212, 24.017], [9.458, 4.348, 20.191], [1.484, 9.42, 21.87], [1.626, 4.215, 25.403], [4.284, 9.464, 24.304], [5.724, 9.46, 25.832], [2.872, 0.721, 23.822], [4.054, 2.41, 22.174], [2.242, 9.327, 17.748], [7.726, 1.693, 16.446], [3.013, 1.438, 17.419], [4.64, 9.922, 18.461], [5.655, 4.321, 16.025], [1.27, 3.563, 16.906], [7.213, 8.522, 16.346], [9.197, 7.771, 20.267], [0.059, 5.488, 18.27], [7.441, 9.75, 17.664], [0.404, 3.763, 18.326], [3.314, 6.391, 17.041], [8.501, 1.173, 13.694], [5.581, 8.374, 15.949], [1.532, 5.857, 21.461], [1.569, 3.562, 19.546], [8.512, 1.896, 12.329], [9.636, 3.254, 15.145], [0.966, 8.44, 18.197], [5.122, 1.236, 12.245], [9.769, 2.389, 18.206], [2.24, 6.968, 15.911], [6.145, 4.272, 17.634], [8.997, 1.72, 15.297], [9.099, 0.468, 20.063], [1.726, 5.692, 14.966], [0.901, 0.072, 11.824], [7.828, 4.283, 17.599], [7.82, 7.023, 16.812], [3.06, 0.181, 18.51]]}, "structure_after_r2SCAN": {"cell_angstrom": [10.5, 10.5, 31.0], "elements": "O O Si O O Si O O O O Si Si O Si O O Si Si Si O Si O O O Si Si O O O O Si Si O O O O Si O O O O O Si O Si Si O Si O O O O Si O O O O O O O O Si O Si Si Si O O Si O O O O O Hf O O O O O O Hf Hf Hf Hf O Hf Hf O O O O O O O Hf O Hf O O O O O O Hf O Hf Hf O O Hf O Hf O O O O O Hf Hf Hf O O Hf O O O Hf O O O Hf Hf O O Hf O O O O Hf Hf O O O O O O O O O Tc O O O Tc O O O O O Be O Be O O Tc Tc Tc O O O O O Tc", "tags": "1001110011011110011100101001010001101000000101000011000101100111111101012112212121111221111122222121122112221122212211111111222211122122121122221111111111111111111111111111111", "positions_angstrom": [[10.05, 4.909, 11.025], [4.109, 6.675, 7.295], [1.584, 4.051, 7.818], [1.827, 8.283, 12.866], [7.348, 5.324, 10.834], [0.972, 4.166, 10.816], [2.352, 7.379, 5.541], [8.678, 5.124, 7.435], [3.68, 1.824, 10.193], [8.659, 3.425, 9.488], [1.629, 8.667, 6.262], [8.563, 4.236, 10.912], [4.43, 9.065, 12.332], [1.463, 9.327, 9.247], [7.022, 9.839, 12.107], [1.655, 8.47, 7.888], [7.398, 9.168, 8.351], [3.43, 8.053, 13.169], [8.435, 9.78, 11.323], [4.078, 3.603, 12.366], [3.836, 0.393, 6.12], [2.869, 3.189, 7.35], [3.628, 0.998, 20.154], [0.127, 3.354, 7.654], [3.578, 5.142, 12.045], [7.943, 5.652, 6.071], [7.91, 9.407, 5.251], [9.578, 8.864, 12.041], [6.96, 10.434, 7.431], [0.958, 8.325, 10.4], [5.672, 6.67, 7.714], [6.789, 10.482, 5.81], [5.194, 10.15, 5.57], [0.511, 0.216, 9.349], [3.708, 6.461, 12.993], [5.534, 3.272, 6.476], [0.724, 8.941, 11.893], [0.074, 8.82, 5.774], [6.182, 8.06, 8.41], [6.534, 6.389, 6.383], [7.602, 4.289, 5.198], [2.514, 9.981, 5.868], [3.943, 3.288, 6.12], [2.918, 9.836, 9.664], [9.007, 8.393, 5.977], [5.466, 10.181, 11.717], [3.984, 0.674, 7.725], [2.973, 6.073, 6.289], [8.116, 2.613, 7.101], [3.692, 1.853, 5.366], [0.692, 2.528, 10.974], [1.696, 4.351, 9.396], [9.042, 3.619, 7.949], [3.614, 4.779, 5.466], [7.008, 1.477, 5.165], [4.56, 5.592, 10.825], [8.846, 6.849, 5.424], [1.993, 4.89, 11.83], [8.272, 3.228, 12.093], [8.65, 8.45, 7.575], [5.913, 5.393, 8.682], [4.012, 0.459, 9.338], [9.179, 0.82, 11.275], [0.316, 0.981, 10.793], [4.68, 2.492, 11.332], [5.9, 4.914, 10.21], [9.041, 9.833, 15.118], [5.762, 3.296, 10.412], [7.038, 2.917, 5.935], [8.061, 9.463, 9.793], [1.665, 5.462, 7.04], [5.343, 10.314, 10.07], [2.445, 6.711, 26.212], [10.767, 1.452, 16.551], [4.603, 4.834, 22.12], [10.086, 8.452, 24.204], [7.365, 1.457, 24.399], [5.936, 6.753, 22.551], [10.13, 3.2, 26.158], [5.998, 10.246, 22.461], [2.44, 3.211, 26.218], [7.28, 10.167, 20.837], [4.6, 8.428, 22.026], [12.288, 6.866, 20.63], [7.255, 6.693, 20.895], [2.438, 10.213, 26.219], [8.838, 4.951, 25.785], [9.742, 8.468, 22.142], [8.648, 1.415, 20.204], [8.649, 3.177, 22.209], [3.686, 8.398, 14.744], [8.703, 6.689, 22.328], [10.086, 4.949, 24.2], [10.13, 10.197, 26.164], [7.365, 4.956, 24.395], [3.588, 8.462, 25.79], [2.115, 1.459, 24.402], [4.554, 1.526, 22.102], [4.836, 8.468, 24.203], [5.931, 4.915, 20.654], [5.948, 1.567, 20.515], [10.086, 1.448, 24.206], [7.365, 8.46, 24.397], [11.099, 3.224, 22.606], [7.294, 3.27, 20.749], [2.113, 8.461, 24.403], [6.25, 3.207, 24.685], [8.836, 8.452, 25.788], [7.302, 3.606, 18.608], [11.917, 10.406, 18.752], [3.586, 1.461, 25.793], [10.135, 6.696, 26.159], [11.501, 3.206, 24.687], [8.373, 8.484, 20.551], [7.689, 3.205, 26.212], [4.881, 10.213, 26.163], [2.98, 8.62, 19.971], [7.201, 6.534, 18.706], [9.97, 4.899, 22.026], [10.369, 1.175, 18.833], [12.386, 10.184, 20.902], [3.522, 3.201, 22.055], [5.905, 8.475, 20.588], [9.882, 1.556, 22.144], [4.836, 4.959, 24.199], [4.886, 6.712, 26.154], [4.883, 3.214, 26.161], [11.503, 6.705, 24.686], [8.484, 4.987, 20.529], [11.264, 6.696, 22.487], [2.162, 8.392, 17.227], [11.499, 10.208, 24.69], [8.834, 1.452, 25.79], [11.224, 10.167, 22.601], [7.692, 6.705, 26.209], [6.253, 6.708, 24.681], [8.698, 10.292, 22.292], [2.115, 4.956, 24.401], [11.261, 5.095, 20.43], [3.442, 10.142, 22.249], [3.59, 4.959, 25.788], [6.248, 10.209, 24.688], [7.688, 10.204, 26.216], [4.836, 1.466, 24.206], [6.025, 3.158, 22.527], [3.917, 10.172, 17.966], [8.185, 2.435, 16.206], [4.955, 2.205, 17.888], [6.457, 10.542, 18.776], [7.152, 5.159, 16.304], [2.019, 4.031, 16.996], [8.598, 9.176, 16.641], [11.092, 8.513, 20.639], [2.026, 6.109, 18.652], [9.034, 10.339, 17.932], [1.68, 4.319, 18.638], [4.601, 6.96, 17.029], [9.543, 1.569, 13.823], [6.923, 8.869, 16.607], [3.489, 6.585, 21.698], [2.969, 3.604, 19.455], [8.879, 1.952, 12.495], [10.294, 3.839, 15.241], [2.597, 9.369, 18.543], [5.207, 1.219, 12.212], [10.786, 3.108, 18.69], [3.194, 7.415, 16.261], [7.813, 5.127, 17.851], [9.685, 2.299, 15.474], [11.206, 1.32, 20.662], [2.369, 6.091, 15.655], [1.079, 0.043, 11.869], [9.492, 5.183, 17.676], [9.439, 7.721, 16.831], [4.912, 0.825, 18.829]]}, "run_times": ["melt and quench of 2 cells with the learned potential PET-MAD, 64 runs (175 atoms): 2,237 to 7,540 s each on 4 vCPUs (AMD EPYC, Intel Xeon).", "r²SCAN relaxation, 126 runs (175 atoms): 213 to 1,659 s each on 16 vCPUs (AMD EPYC, Intel Xeon).", "HSE06 single point, 3 runs (175 atoms): 982 to 1,616 s each on 16 vCPUs (AMD EPYC, Intel Xeon)."]}